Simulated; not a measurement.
{"formula": "Zr4CO", "space_group": "P2/m", "property": "plasma frequency and Fermi velocity", "method": {"name": "r²SCAN", "program": "The DFT code and BoltzTraP2 26.3.1", "known_error": "In our tests on 28 metals, its plasma frequencies missed the measured ones by 13% in the median and were mostly too high, most of all in the magnets Fe and FeSn, at 1.7 and 2.6 times the measured."}, "notes": ["BoltzTraP2 interpolated the bands from 1456 irreducible k-points. The sums over the Fermi surface are at 300 K, without spin–orbit coupling. The plasma frequency is Drude's, unscreened. All electrons are taken to have one mean free path λ, which isn't calculated. Correlations that make electrons heavier are left out.", "These are the figures of the magnetic order that is given, and can change much with that order."], "caution": "The crystal's structure or ground state is in some doubt; see the notes after the results.", "structure": {"cell": {"a": 5.304, "b": 3.318, "c": 5.691, "beta": 90.81}, "sites": [["Zr", "2m", 0.2469, 0, 0.6775], ["Zr", "2n", 0.2464, 0.5, 0.167], ["C", "1a", 0, 0, 0], ["O", "1f", 0, 0.5, 0.5]], "relaxed_in": "r²SCAN", "starting_structure": "a calculated one from the Alexandria database"}, "values": {"plasma_frequency_eV": 2.98, "rms_fermi_velocity_1e5_m_per_s": 2.86, "resistivity_times_mean_free_path_1e-16_ohm_m2": 17.5, "lowest_plasma_frequency_eV": 2.49, "highest_plasma_frequency_eV": 3.23, "resistivity_times_mean_free_path_along_best_axis_1e-16_ohm_m2": 15.1, "resistivity_times_mean_free_path_along_worst_axis_1e-16_ohm_m2": 24.0, "spin_polarisation_of_current_percent": 17}, "ground_state": {"method": "r²SCAN", "program": "dft", "energy_above_hull_meV_per_atom": 68, "magnetic_order": "ferromagnetic", "kind_of_order_is_decided_in_this_method": false}, "notes_on_the_results": {"notes": ["The plasma frequency is 3.23 eV at 3° from a, 3.17 along b and 2.49 at 3° from the normal to the ab plane, with a root mean square of 2.98.", "The resistivity times λ is 15.1 × 10⁻¹⁶ Ω m² along a, 15.9 along b and 24.0 normal to the ab plane, with a harmonic mean of 17.5.", "The mean plasma frequency is 2.28 eV for the majority spin and 1.92 eV for the minority spin, which add in squares. In these sums the two spins have 0.31 and 0.39 states per eV and atom, with root-mean-square velocities of 3.29 and 2.47 × 10⁵ m/s. With one relaxation time, the current's spin polarisation is 17%, in favour of the majority spin.", "The remaining notes are on the crystal's structure and ground state.", "The magnetic order is undecided, since the lowest states are too close to rank with confidence. DFT often gives a metal weak moments that the real one lacks, so this one's may not be real."]}, "run_times": {"this_property": ["r²SCAN single point with band energies, 5 runs (6 atoms, 900 k-points, spin-polarised): from 18 s (bands at 200 k-points) to 30 s (bands at 1,456 k-points) on 16 vCPUs (AMD EPYC), summing to 2.0 min.", "BoltzTraP2, band interpolation and Boltzmann transport, 3 runs (6 atoms): from 4 s (10 bands, 200 irreducible k-points) to 13 s (11 bands, 1,456 irreducible k-points) on 4 vCPUs (AMD EPYC), summing to 23 s.", "Together these used 34 vCPU-minutes."]}}